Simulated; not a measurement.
{"formula": "CaSiN2", "space_group": "Pbca", "property": "Bader charges", "method": {"name": "r²SCAN, with Bader's analysis of the density", "program": "our DFT code", "known_error": "In our tests on over 100 crystals, our DFT code's and VASP's mean charges of an element differed by 0.01 e in the median, and by about 0.3 e at most, in perchlorates, where our DFT code's match a calculation with all the electrons."}, "notes": ["A Bader charge is not an oxidation state: in a salt it's usually smaller, and in an alloy it also counts how the atoms share the space.", "Our own script averages the atoms' charges, and gives any maximum of the density on a bond between two like atoms of a non-metal or metalloid to those atoms.", "The remaining notes are on the crystal's structure and ground state.", "A real form can lie above another if it is made at high pressure or temperature. DFT can also misrank two forms, as r²SCAN puts rutile above anatase, and hcp Co above bcc.", "The gap in r²SCAN is typically 20 to 30% too narrow, by our tests."], "values": {"mean_charges_e": {"Ca": 1.49, "Si": 3.16, "N": -2.32}, "mean_basin_volumes_Å3": {"Ca": 12.2, "Si": 3.3, "N": 16.4}}, "structure": {"cell": {"a": 5.121, "b": 10.196, "c": 14.788}, "sites": [["Ca", "8c", 0.1521, 0.2257, 0.1875], ["Ca", "8c", 0.241, 0.509, 0.5651], ["Si", "8c", 0.1837, 0.23, 0.4373], ["Si", "8c", 0.2272, 0.5163, 0.812], ["N", "8c", 0.0949, 0.5232, 0.2156], ["N", "8c", 0.1486, 0.7231, 0.0354], ["N", "8c", 0.1953, 0.5732, 0.4091], ["N", "8c", 0.2234, 0.1799, 0.8382]], "relaxed_in": "r²SCAN", "starting_structure": "a measured one from the Crystallography Open Database"}, "ground_state": {"method": "r²SCAN", "program": "our DFT code", "energy_above_hull_meV_per_atom": 14, "magnetic_order": "none"}, "notes_on_the_results": {"notes": ["The remaining notes are on the crystal's structure and ground state.", "The crystal lies 14 meV per atom above another structure of this formula, one from our own calculations in space group P2_12_12_1."]}, "run_times": {"this_property": ["Our DFT code, r²SCAN single point with Bader charges (64 atoms, 60 k-points): 44 s on 16 vCPUs (AMD EPYC)."]}}